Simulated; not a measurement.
{"formula": "CsSmGeSe4", "space_group": "P2_12_12_1", "property": "relaxed structure and ground state", "method": {"name": "PBEsol", "program": "VASP 6.6.1", "in_general": "The crystal is relaxed with density functional theory in VASP, a plane-wave PAW code, using PBEsol, a GGA functional, with spin. DFT starts from a learned potential's guess (PET-MAD or PET-OMat) where that lies near the starting structure, and from the starting structure too where the guess goes far. A few collinear magnetic orders are tried wherever a moment survives, and the relaxation keeps the starting symmetry unless such an order lowers it. All this is at 0 K, for perfectly ordered crystals, without zero-point energy, spin–orbit coupling, a Hubbard U or long-range dispersion forces. VASP gives the energies, forces and stresses, and our own optimiser moves the atoms and the cell, with the stress corrected for the finite cutoff.", "caveats": ["Sm's empty 4f level may really lie below the conduction band, and narrow the gap.", "Holding 4f in the core can leave false steps in formation energy against La and Lu, which keep it in the valence. We haven't measured them in PBEsol. A frozen 4f shell overstates the lanthanides' contraction. In our r²SCAN tests against measured cells, insulators' volumes were typically 2% too large with Pr or Nd and 1 to 2% too small with Dy to Tm, against 0.5% too large with Y, La or Lu.", "Our PAW files hold the 4f electrons of Sm in the core, as those of a trivalent ion, so its 4f moments and levels are left out unless a method treats that shell by name."]}, "notes": ["Sm is calculated as trivalent, with its 4f electrons held in the core, so their moment and levels are left out.", "Holding 4f in the core can leave false steps in formation energy against La and Lu, which keep it in the valence. We haven't measured them in PBEsol. A frozen 4f shell overstates the lanthanides' contraction. In our r²SCAN tests against measured cells, insulators' volumes were typically 2% too large with Pr or Nd and 1 to 2% too small with Dy to Tm, against 0.5% too large with Y, La or Lu. Sm's empty 4f level may really lie below the conduction band, and narrow the gap."], "structure": {"cell": {"a": 6.709, "b": 7.028, "c": 18.279}, "sites": [["Cs", "4a", -0.0162, 0.0064, 0.0308], ["Sm", "4a", 0.2057, 0.516, 0.7269], ["Ge", "4a", 0.2106, 0.0183, 0.3342], ["Se", "4a", 0.0516, 0.7384, 0.8562], ["Se", "4a", 0.066, 0.5146, 0.0885], ["Se", "4a", 0.0941, 0.2597, 0.8487], ["Se", "4a", 0.1005, 0.0889, 0.2148]], "relaxed_in": "PBEsol", "starting_structure": "a measured one from the Crystallography Open Database", "before_relaxation": {"space_group": "P2_12_12_1", "cell": {"a": 6.707, "b": 7.067, "c": 18.334}, "sites": [["Cs", "4a", 0.007, 0.0073, 0.0307], ["Sm", "4a", 0.2068, 0.5184, 0.7265], ["Ge", "4a", 0.2108, 0.0177, 0.3356], ["Se", "4a", 0.0556, 0.7395, 0.8564], ["Se", "4a", 0.0641, 0.5145, 0.0879], ["Se", "4a", 0.0958, 0.2576, 0.8492], ["Se", "4a", 0.1034, 0.0794, 0.2161]]}}, "values": {"volume_Å3_per_atom": 30.78, "density_g_per_cm3": 5.18, "formation_energy_eV_per_atom": -1.157, "band_gap_eV": 1.58, "least_direct_gap_eV": 1.6, "magnetic_order_without_4f_moments": "none"}, "measured": ["Measured at 298 K: a = 6.707 Å, b = 7.067 Å and c = 18.334 Å (Martin and Dorhout, Inorganic Chemistry, 2003; COD 4310304). The relaxed volume is 0.8% smaller. In the measured cell, the relaxed fractional coordinates put every atom within 0.16 Å of its measured place."], "notes_on_the_results": {"notes": ["Relaxed CsSmGeSe₄: space group P2_12_12_1, 28 atoms in the primitive cell, 30.78 Å³ per atom, 5.18 g/cm³", "Neighbours: Cs has 9 Se (8 at 3.50 to 3.95 and 1 at 4.48 Å) and 3 Ge (1 at 4.14, 1 at 4.42 and 1 at 4.55 Å) [1 more Se at 4.66 Å]. Sm has 7 Se at 2.95 to 3.07 Å. Ge has 4 Se (1 at 2.33, 1 at 2.36 and 2 at 2.37 Å) [GeSe₄ tetrahedron, angles 102 to 117°]. Se1 and Se3 have 1 Ge at 2.37 Å, 2 Sm at 2.96 to 3.02 Å and 2 Cs at 3.73 to 3.95 Å. Se2 has 1 Ge at 2.33 Å, 1 Sm at 2.97 Å and 4 Cs (3 at 3.55 to 3.76 and 1 at 4.48 Å). Se4 has 1 Ge at 2.36 Å, 2 Sm at 2.95 and 3.07 Å and 1 Cs at 3.50 Å. The shortest Sm–Ge distance is 3.51 Å.", "DFT ends in this structure both from the starting structure and from a learned potential's guess.", "Formation energy: −1.157 eV per atom, from bcc Cs (space group Im-3m), rhombohedral Sm (space group R-3m), Ge (space group Fd-3m) and trigonal Se (space group P3_121).", "Magnetism: no moments survive from a start with parallel spins. Sm's 4f moment is left out, since its 4f electrons are held in the core.", "Band gap (PBEsol): 1.58 eV, indirect, from Γ to the zone-boundary point k = (0.5, 0, 0). The least direct gap is 1.60 eV, at Γ. Here k is in the reciprocal axes of the conventional cell."]}, "run_times": {"this_calculation": ["The learned potential PET-OMat, first guess at the structure, which DFT may not use (28 atoms): 8 s on 4 vCPUs (AMD EPYC).", "VASP, PBEsol single point, 3 runs (28 atoms): from 82 s (9 k-points, spin-polarised, light settings) to 2.4 min (36 k-points) on 32 vCPUs (Intel Xeon), summing to 5.7 min.", "The learned potential PET-OMat, finite-difference Hessian to precondition DFT's relaxation, 2 runs (28 atoms): 13 to 15 s each on 4 vCPUs (AMD EPYC).", "VASP, PBEsol relaxation, 2 runs (28 atoms, 9 k-points, 4 steps): 3.8 to 4.2 min each on 32 vCPUs (Intel Xeon).", "VASP, PBEsol single point with band energies (28 atoms, 12 k-points, bands at 49 k-points): 8.2 min on 32 vCPUs (AMD EPYC).", "Together these used 12 vCPU-hours."]}}